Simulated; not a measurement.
{"formula": "Sc6Zr3In", "space_group": "P2_1/m", "property": "Bader charges", "method": {"name": "r²SCAN, with Bader's analysis of the density", "program": "our DFT code", "known_error": "In our tests on over 100 crystals, our DFT code's and VASP's mean charges of an element differed by 0.01 e in the median, and by about 0.3 e at most, in perchlorates, where our DFT code's match a calculation with all the electrons."}, "notes": ["Sites are numbered by element in the order of the structure's list, and are given only where an element's atoms differ by 0.05 e or more.", "A Bader charge is not an oxidation state: in a salt it's usually smaller, and in an alloy it also counts how the atoms share the space.", "Our own script averages the atoms' charges, and gives any maximum of the density on a bond between two like atoms of a non-metal or metalloid to those atoms.", "Electrons between the atoms, as in an electride, count as an atom's unless the density has a maximum there."], "caution": "The crystal's structure or ground state is in some doubt; see the notes after the results.", "values": {"mean_charges_e": {"Sc": 0.97, "Zr": -1.38, "In": -1.68}, "charges_of_unlike_sites_e": {"Sc1": 1.09, "Sc2": 0.87, "Sc3": 1.0, "Sc4": 1.08, "Sc5": 0.98, "Sc6": 0.8, "Zr1": -2.22, "Zr2": -1.78, "Zr3": -0.14}, "mean_basin_volumes_Å3": {"Sc": 16.2, "Zr": 34.4, "In": 37.0}}, "structure": {"cell": {"a": 10.174, "b": 3.202, "c": 15.353, "beta": 108.43}, "sites": [["Sc", "2e", 0.0373, 0.25, 0.0983], ["Sc", "2e", 0.1471, 0.25, 0.8006], ["Sc", "2e", 0.4322, 0.25, 0.389], ["Sc", "2e", 0.5584, 0.25, 0.1048], ["Sc", "2e", 0.6669, 0.25, 0.8161], ["Sc", "2e", 0.7484, 0.25, 0.5005], ["Zr", "2e", 0.2565, 0.25, 0.9975], ["Zr", "2e", 0.8547, 0.25, 0.6982], ["Zr", "2e", 0.9665, 0.25, 0.4004], ["In", "2e", 0.3513, 0.25, 0.6927]], "relaxed_in": "r²SCAN", "starting_structure": "a calculated one from the Alexandria database"}, "ground_state": {"method": "r²SCAN", "program": "our DFT code", "energy_above_hull_meV_per_atom": 75, "magnetic_order": "ferromagnetic", "kind_of_order_is_decided_in_this_method": false}, "notes_on_the_results": {"notes": ["The remaining notes are on the crystal's structure and ground state.", "The magnetic order is undecided, since the lowest states are too close to rank with confidence. DFT often gives a metal weak moments that the real one lacks, so this one's may not be real."]}, "run_times": {"this_property": ["Our DFT code, r²SCAN single point with Bader charges (20 atoms, 192 k-points, spin-polarised): 3.9 min on 16 vCPUs (Intel Xeon)."]}}